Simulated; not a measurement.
{"formula": "MnFe6Al", "space_group": "Cmmm", "property": "relaxed structure and formation energy", "method": {"name": "r²SCAN", "program": "dft", "known_error": "On magnetic metals in our tests, it missed measured formation enthalpies by 0.08 eV per atom and volumes by 2% on average. Its competing phases and elements may have used any of our builds. Put on one zero, their energies agreed within 0.13 meV per atom in nine of ten, but about one magnetic run in fifty ended in another state."}, "notes": ["A learned potential took the relaxation's first steps, and DFT finished it. No distortion of lower symmetry was looked for, except any that an order of spins or orbitals brings, so the crystal may be unstable against one.", "The hull is built from a list of measured and predicted phases of these elements, in the same method. Most of those were relaxed by a learned potential and then loosely by DFT, which in a few left the potential's cell as it was.", "In our tests the cohesive energies of 22 transition metals missed by 0.4 eV per atom on average, and a compound carries its elements' errors in proportion.", "The states at the Fermi level are averaged over about 0.1 eV.", "A label such as Mn1 counts that element's sites, in the structure's order.", "The formation energy is relative to antiferromagnetic δ-Mn (lower in r²SCAN than its usual form), ferromagnetic bcc Fe and fcc Al.", "Our list of phases has no other structure of this formula, so none was compared.", "r²SCAN puts the magnetic metals Cr, Fe and Co too low in energy beside many of their compounds, so one that has been made can seem unstable, most of all where that element is among its competing phases. In our tests, the formation energies of CoSb, Co₂P, Zr₂Co, HfCo₂, FeGe, FeSi and Cr₃Si lay about 0.1 to 0.2 eV per atom above measured ones, but those of Pt's alloys with Cr or Fe (CrPt₃, FePt, FePt₃ and Fe₃Pt) lay about as far below.", "r²SCAN can give a metal moments that are too large, or that the real one lacks, and can choose the wrong order."], "values": {"formation_energy_eV_per_atom": -0.033, "energy_above_hull_meV_per_atom": 71, "cohesive_energy_eV_per_atom": 4.38, "band_gap_eV": 0.0, "states_at_fermi_level_per_eV_per_atom": 0.46, "unenhanced_sommerfeld_coefficient_mJ_per_K2_per_mol_of_atoms": 1.08, "density_g_per_cm3": 7.24, "volume_Å3_per_atom": 11.96, "magnetic_order": "ferrimagnetic", "kind_of_order_is_decided_in_this_method": true, "net_moment_μB_per_formula_unit": 10.11, "dimensions_of_bonding": 3, "is_polar": false, "nearest_neighbours_Å": {"Mn–Fe": 2.54, "Fe–Al": 2.55, "Fe–Fe": 2.56}, "neighbours": {"Mn1 and Mn2": "12 Fe at 2.54 to 2.60 Å [cuboctahedron]", "Fe1": "4 Mn (2 at 2.54 and 2 at 2.55 Å) and 8 Fe at 2.57 Å [cuboctahedron]", "Fe2 and Fe4": "8 Fe at 2.56 to 2.57 Å, 2 Al at 2.55 to 2.56 Å and 2 Mn at 2.59 to 2.60 Å [cuboctahedron]", "Fe3": "8 Fe at 2.56 Å and 4 Al at 2.58 Å [cuboctahedron]", "Fe5": "8 Fe (4 at 2.56, 2 at 2.57 and 2 at 2.58 Å), 2 Al at 2.57 Å and 2 Mn at 2.57 Å [cuboctahedron]", "Fe6": "1 Al at 2.55 Å, 8 Fe (3 at 2.56, 4 at 2.57 and 1 at 2.58 Å) and 3 Mn (1 at 2.56 and 2 at 2.57 Å) [cuboctahedron]", "Fe7": "8 Fe (2 at 2.56 and 6 at 2.57 Å), 3 Al (1 at 2.56 and 2 at 2.57 Å) and 1 Mn at 2.58 Å [cuboctahedron]", "Al1 and Al2": "12 Fe at 2.55 to 2.58 Å [cuboctahedron]"}, "shortest_distances_of_other_pairs_Å": {"Mn–Mn": 3.6, "Mn–Al": 3.62, "Al–Al": 3.62}, "lowest_mixture_of_other_formulas": [{"formula": "Fe5Al", "space_group": "C2/m", "share_of_atoms": 0.75, "formation_energy_eV_per_atom": -0.138, "structure_is_by_analogy": true}, {"formula": "Fe", "share_of_atoms": 0.125}, {"formula": "Mn", "share_of_atoms": 0.125}], "energy_above_that_mixture_meV_per_atom": 71}, "structure": {"cell": {"a": 7.246, "b": 10.276, "c": 10.28}, "sites": [["Mn", "4i", 0, 0.2472, 0], ["Mn", "4k", 0, 0, 0.2484], ["Fe", "2a", 0, 0, 0], ["Fe", "2b", 0.5, 0, 0], ["Fe", "2c", 0.5, 0, 0.5], ["Fe", "2d", 0, 0, 0.5], ["Fe", "8n", 0, 0.2501, 0.2503], ["Fe", "16r", 0.2518, 0.1247, 0.125], ["Fe", "16r", 0.251, 0.1252, 0.375], ["Al", "4j", 0, 0.2484, 0.5], ["Al", "4l", 0, 0.5, 0.2492]], "relaxed_in": "r²SCAN", "before_relaxation": {"source": "a calculated one from the Alexandria database", "space_group": "Cmmm", "cell": {"a": 7.204, "b": 10.181, "c": 10.185}, "sites": [["Mn", "4i", 0, 0.2485, 0], ["Mn", "4k", 0, 0, 0.2482], ["Fe", "2a", 0, 0, 0], ["Fe", "2b", 0.5, 0, 0], ["Fe", "2c", 0.5, 0, 0.5], ["Fe", "2d", 0, 0, 0.5], ["Fe", "8n", 0, 0.2489, 0.247], ["Fe", "16r", 0.2482, 0.1254, 0.1229], ["Fe", "16r", 0.2485, 0.1244, 0.3734], ["Al", "4j", 0, 0.2498, 0.5], ["Al", "4l", 0, 0.5, 0.2478]]}}, "run_times": {"relaxation_and_ground_state": ["The learned potential PET-OMat, first guess at the structure, which DFT may not use (32 atoms): 9 s on 4 vCPUs (AMD EPYC).", "r²SCAN single point, 45 runs (32 atoms, spin-polarised): from 54 s to 11 min (both of those: 108 k-points, light settings) on 4 vCPUs, summing to 2.4 h.", "r²SCAN single point, 42 runs (spin-polarised, light settings): from 23 s to 2.8 min (both of those: 32 atoms, 108 k-points) on 16 vCPUs, summing to 39 min.", "r²SCAN single point, 13 runs (spin-polarised): from 4 s (32 atoms, 144 k-points, light settings) to 7 s (32 atoms, 108 k-points, light settings) on one H100 GPU, summing to 64 s.", "r²SCAN relaxation, 5 runs (32 atoms, spin-polarised): from 49 s (108 k-points, 2 steps) to 4.4 min (96 k-points, 12 steps) on 16 vCPUs, summing to 10 min.", "r²SCAN single point, 2 runs (spin-polarised, light settings): 11 s (32 atoms, 144 k-points) and 25 s (64 atoms, 54 k-points) on one H100 GPU.", "r²SCAN single point (32 atoms, 144 k-points, spin-polarised, light settings): 2.3 min on 16 vCPUs (AMD EPYC).", "r²SCAN single point with band energies (32 atoms, 256 k-points, bands at 133 k-points, spin-polarised): 2.0 min on 16 vCPUs (AMD EPYC).", "Together these used 24 vCPU-hours and 1.7 min of an H100."]}}